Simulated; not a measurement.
{"formula": "Ta3Ge", "space_group": "P4_2/n", "property": "surface energy and work function", "of": {"face": "(0 0 1)", "termination": "Ge (out of TaGe), with Ta (out of TaGe) at 0.33 Å and Ta at 1.32 Å beneath it as cut"}, "method": {"name": "r²SCAN on a slab", "program": "dft", "known_error": "In our r²SCAN tests, work functions were 0.2 eV too low on average and up to 0.7 (37 faces of 16 crystals), and five elements' mean surface energies within 21% of measurement; compounds' are untested."}, "notes": ["The surface stress is rough: in our test on one face of a metal, it went from 0.8 to 1.9 N/m with the mesh and the thickness.", "The cut isn't flat, but goes round some atoms.", "The cut breaks 30.4 Ta–Ta (2.88 to 3.24 Å) and 19.0 Ta–Ge (2.63 to 2.86 Å) bonds per nm², for the two new faces together.", "The slab is bare and stoichiometric. A learned potential (PET-OMat) chose its cut and starting positions, from which r²SCAN relaxed it. A reconstruction may have been missed, and no other thickness was tried.", "The values leave out spin–orbit coupling."], "caution": "The crystal's structure or ground state is in some doubt; see the notes after the results.", "values": {"surface_energy_J_per_m2": 2.57, "work_function_eV": 4.41, "tensile_surface_stress_averaged_over_directions_N_per_m": 2.1, "outer_atoms_move_out_from_slab_middle_A": {"Ge": 0.0}}, "structure": {"origin_choice": 2, "cell": {"a": 10.254, "c": 5.249}, "sites": [["Ta", "8g", 0.0375, 0.562, 0.2349], ["Ta", "8g", 0.1007, 0.2323, 0.03], ["Ta", "8g", 0.151, 0.6647, 0.7169], ["Ge", "8g", 0.0463, 0.2213, 0.5336]], "relaxed_in": "r²SCAN", "starting_structure": "a calculated one from the Materials Project", "slab": {"atoms": 64, "thickness_A": 10.5, "surface_cell": {"a": 10.25, "b": 10.25, "gamma": 90.0}}}, "ground_state": {"method": "r²SCAN", "program": "dft", "energy_above_hull_meV_per_atom": 0, "magnetic_order": "none"}, "notes_on_the_results": {"notes": ["Another cut of this face gives 2.6 J/m².", "The remaining notes are on the crystal's structure and ground state.", "Only estimates put some other structures of this formula higher, so one may still be lower. They rest partly on a stored DFT result in the DFT code's r²SCAN+rVV10, shifted by a fit to the scale of the DFT code's r²SCAN, and partly on a structure that a learned potential relaxed, and DFT didn't."]}, "run_times": {"this_property": ["The learned potential PET-OMat, first guess at the structure, which DFT may not use (32 atoms): 8 s on 4 vCPUs (Intel Xeon).", "The learned potential PET-OMat, screening and relaxations of candidate slabs, 4 runs: from 46 s (at most 112 atoms, 1 face) to 4.5 min (at most 112 atoms, 10 faces) on 16 vCPUs, summing to 9.2 min.", "r²SCAN relaxation in a fixed cell, 4 runs (cell with vacuum): from 74 s (64 atoms, 21 k-points, 6 steps) to 5.4 min (64 atoms, 16 k-points, 11 steps) on 16 vCPUs (AMD EPYC), summing to 11 min.", "r²SCAN single point (64 atoms, 44 k-points, cell with vacuum): 5 s on one H100 GPU.", "r²SCAN single point, 2 runs (32 atoms): 2.8 min (396 k-points) and 3.2 min (462 k-points) on 4 vCPUs (Intel Xeon 6975P-C).", "r²SCAN single point, 4 runs: from 62 s (32 atoms, 66 k-points, cell with vacuum) to 2.2 min (64 atoms, 36 k-points, cell with vacuum) on 16 vCPUs (AMD EPYC), summing to 6.3 min.", "Together these used 7.6 vCPU-hours and 5 s of an H100.", "These runs were for 4 cuts of its faces together."]}}